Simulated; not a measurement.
{"formula": "In4Sb2S9", "space_group": "P-3c1", "property": "phonon spectrum", "method": {"name": "harmonic phonons by finite displacements in r²SCAN", "program": "The DFT code for the forces and phonopy 4.13 for the interpolation, with our own scripts for the force constants and sums", "known_error": "In our tests of r²SCAN on insulators without moments, the highest optical frequency at Γ, without any longitudinal shift, was typically 1.3% from the measured one (91 crystals) and the entropy at 298 K 1.2% (62), with nine in ten within about 6 and 4%, but one soft polar mode was 30% too low."}, "notes": ["The force constants are from frozen waves at 4 distinct wavevectors, on a superlattice that is at least 13 Å across.", "The LO–TO splitting is from Born charges and ε∞ found by perturbation theory with r²SCAN.", "The sums over the modes are given whether or not the crystal survives to each temperature, and leave out anharmonicity and thermal expansion.", "An instability between the calculated wavevectors could be missed, as could a weak one to a uniform strain.", "The Debye temperature is that of a Debye spectrum with the same mean frequency, and can lie far from the usual one, which rests on the sound waves.", "The dispersion's lines are in the reciprocal axes of the conventional cell, and run from Γ up to the wave that doubles the primitive cell. A point with * is interpolated, which is least sure for the lowest branches, and can make a real mode imaginary. At ζ = 0 the longitudinal modes have their shift for that direction.", "The values leave out spin–orbit coupling."], "caution": "The crystal's structure or ground state is in some doubt; see the notes after the results.", "structure": {"cell": {"a": 6.696, "c": 18.136}, "sites": [["In", "4d", "1/3", "2/3", 0.0211], ["In", "4d", "1/3", "2/3", 0.3164], ["Sb", "4c", 0, 0, 0.1485], ["S", "6f", 0.3167, 0, 0.25], ["S", "12g", 0.035, 0.3739, 0.919]], "relaxed_in": "r²SCAN", "starting_structure": "a calculated one from the Alexandria database"}, "values": {"has_imaginary_modes": false, "highest_frequency_cm-1": 318, "optical_frequencies_at_gamma_cm-1": [35, 35, 36, 36, 52, 52, 53, 57, 64, 64, 65, 68, 72, 78, 78, 83, 83, 83, 89, 89, 109, 109, 113, 113, 114, 114, 116, 116, 120, 136, 136, 137, 137, 146, 147, 149, 149, 152, 156, 156, 157, 157, 167, 168, 168, 169, 169, 175, 179, 179, 179, 182, 185, 185, 189, 192, 192, 195, 195, 216, 222, 222, 230, 230, 249, 249, 256, 256, 263, 263, 277, 278, 278, 281, 284, 285, 285, 286, 289, 289, 295, 295, 307, 311, 313, 315, 316], "frequencies_at_zone_boundary_cm-1": {"A": [21, 21, 21, 21, 43, 43, 46, 46, 46, 46, 56, 56, 67, 67, 70, 70, 70, 70, 82, 82, 96, 96, 96, 96, 113, 113, 113, 113, 120, 120, 125, 125, 125, 125, 145, 145, 145, 145, 153, 153, 160, 160, 160, 160, 165, 165, 165, 165, 169, 169, 180, 180, 183, 183, 183, 183, 186, 186, 192, 192, 192, 192, 226, 226, 226, 226, 249, 249, 259, 259, 259, 259, 278, 278, 281, 281, 281, 281, 283, 283, 293, 293, 293, 293, 306, 306, 313, 313, 316, 316], "M": [28, 33, 36, 46, 49, 50, 52, 53, 54, 56, 59, 61, 61, 63, 64, 65, 70, 74, 75, 79, 96, 99, 104, 108, 108, 110, 111, 114, 114, 118, 118, 122, 123, 125, 127, 133, 134, 138, 142, 144, 146, 149, 152, 155, 159, 164, 164, 164, 167, 172, 175, 178, 182, 183, 186, 186, 187, 192, 202, 205, 207, 214, 216, 222, 224, 229, 240, 244, 245, 250, 250, 252, 256, 263, 275, 275, 277, 282, 284, 289, 294, 300, 301, 301, 306, 308, 309, 311, 312, 314], "L": [32, 32, 44, 44, 47, 47, 51, 51, 57, 57, 58, 58, 62, 62, 66, 66, 70, 70, 82, 82, 90, 90, 106, 106, 110, 110, 114, 114, 115, 115, 121, 121, 126, 126, 132, 132, 139, 139, 143, 143, 146, 146, 153, 153, 156, 156, 165, 165, 172, 172, 177, 177, 181, 181, 184, 184, 191, 191, 202, 202, 211, 211, 218, 218, 234, 234, 240, 240, 243, 243, 251, 251, 261, 261, 276, 276, 279, 279, 285, 285, 298, 298, 300, 300, 309, 309, 309, 309, 313, 313]}, "dispersion_cm-1": {"(ζ, 0, 0)": {"ζ = 0": [0, 0, 0, 35, 36, 36, 37, 52, 52, 53, 57, 64, 65, 65, 68, 72, 78, 78, 83, 83, 87, 89, 89, 109, 109, 113, 114, 114, 115, 116, 116, 120, 136, 136, 137, 137, 146, 147, 149, 149, 152, 156, 156, 157, 160, 167, 168, 169, 169, 174, 175, 179, 179, 182, 185, 185, 189, 191, 192, 192, 195, 215, 222, 222, 230, 230, 239, 249, 249, 256, 263, 263, 277, 278, 278, 281, 281, 284, 285, 286, 289, 289, 295, 295, 307, 309, 311, 313, 315, 316], "ζ = 1/4*": [23, 29, 35, 40, 42, 47, 49, 52, 53, 56, 59, 61, 63, 65, 68, 71, 71, 75, 77, 82, 84, 93, 99, 102, 103, 109, 110, 115, 117, 120, 120, 123, 132, 135, 136, 139, 141, 146, 147, 150, 151, 154, 156, 159, 160, 161, 164, 166, 168, 170, 174, 175, 177, 178, 180, 182, 188, 193, 202, 205, 209, 211, 215, 215, 226, 227, 237, 245, 248, 248, 261, 261, 265, 270, 272, 275, 280, 280, 285, 289, 291, 293, 298, 301, 310, 311, 313, 313, 316, 317], "ζ = 1/2": [28, 33, 36, 46, 49, 50, 52, 53, 54, 56, 59, 61, 61, 63, 64, 65, 70, 74, 75, 79, 96, 99, 104, 108, 108, 110, 111, 114, 114, 118, 118, 122, 123, 125, 127, 133, 134, 138, 142, 144, 146, 149, 152, 155, 159, 164, 164, 164, 167, 172, 175, 178, 182, 183, 186, 186, 187, 192, 202, 205, 207, 214, 216, 222, 224, 229, 240, 244, 245, 250, 250, 252, 256, 263, 275, 275, 277, 282, 284, 289, 294, 300, 301, 301, 306, 308, 309, 311, 312, 314]}, "(ζ, ζ, 0)": {"ζ = 0": [0, 0, 0, 35, 36, 36, 37, 52, 52, 53, 57, 64, 65, 65, 68, 72, 78, 78, 83, 83, 87, 89, 89, 109, 109, 113, 114, 114, 115, 116, 116, 120, 136, 136, 137, 137, 146, 147, 149, 149, 152, 156, 156, 157, 160, 167, 168, 169, 169, 174, 175, 179, 179, 182, 185, 185, 189, 191, 192, 192, 195, 215, 222, 222, 230, 230, 239, 249, 249, 256, 263, 263, 277, 278, 278, 281, 281, 284, 285, 286, 289, 289, 295, 295, 307, 309, 311, 313, 315, 316], "ζ = 1/3*": [35, 35, 42, 51, 51, 51, 54, 54, 57, 58, 58, 61, 61, 63, 63, 73, 73, 78, 78, 79, 81, 89, 92, 92, 109, 115, 115, 121, 123, 123, 125, 129, 129, 138, 139, 139, 140, 140, 141, 143, 150, 150, 154, 155, 155, 155, 168, 168, 172, 172, 176, 178, 178, 184, 188, 188, 191, 191, 197, 202, 203, 209, 209, 211, 222, 222, 228, 236, 243, 243, 245, 245, 255, 255, 274, 274, 283, 283, 294, 295, 295, 299, 305, 305, 308, 308, 310, 310, 313, 313], "ζ = 1/2": [28, 33, 36, 46, 49, 50, 52, 53, 54, 56, 59, 61, 61, 63, 64, 65, 70, 74, 75, 79, 96, 99, 104, 108, 108, 110, 111, 114, 114, 118, 118, 122, 123, 125, 127, 133, 134, 138, 142, 144, 146, 149, 152, 155, 159, 164, 164, 164, 167, 172, 175, 178, 182, 183, 186, 186, 187, 192, 202, 205, 207, 214, 216, 222, 224, 229, 240, 244, 245, 250, 250, 252, 256, 263, 275, 275, 277, 282, 284, 289, 294, 300, 301, 301, 306, 308, 309, 311, 312, 314]}, "(0, 0, ζ)": {"ζ = 0": [0, 0, 0, 35, 35, 36, 36, 52, 52, 56, 57, 64, 64, 65, 68, 72, 78, 78, 83, 83, 83, 89, 89, 109, 109, 113, 113, 114, 114, 116, 116, 136, 136, 137, 137, 140, 147, 149, 149, 152, 156, 156, 157, 157, 167, 168, 168, 169, 169, 175, 176, 179, 179, 179, 183, 185, 185, 189, 192, 192, 195, 195, 222, 222, 230, 230, 249, 249, 256, 256, 263, 263, 277, 278, 278, 280, 281, 284, 285, 285, 289, 289, 295, 295, 304, 307, 311, 314, 315, 316], "ζ = 1/4*": [11, 11, 22, 29, 29, 41, 41, 50, 50, 56, 57, 62, 66, 66, 66, 69, 74, 74, 81, 83, 88, 88, 104, 104, 105, 112, 112, 115, 115, 119, 119, 131, 131, 133, 141, 141, 148, 148, 149, 154, 156, 156, 160, 160, 165, 165, 166, 168, 168, 173, 178, 180, 181, 181, 184, 185, 185, 188, 191, 191, 194, 194, 223, 223, 228, 228, 249, 249, 257, 257, 262, 262, 277, 279, 279, 279, 282, 283, 283, 284, 291, 291, 294, 294, 305, 307, 312, 314, 315, 316], "ζ = 1/2": [21, 21, 21, 21, 43, 43, 46, 46, 46, 46, 56, 56, 67, 67, 70, 70, 70, 70, 82, 82, 96, 96, 96, 96, 113, 113, 113, 113, 120, 120, 125, 125, 125, 125, 145, 145, 145, 145, 153, 153, 160, 160, 160, 160, 165, 165, 165, 165, 169, 169, 180, 180, 183, 183, 183, 183, 186, 186, 192, 192, 192, 192, 226, 226, 226, 226, 249, 249, 259, 259, 259, 259, 278, 278, 281, 281, 281, 281, 283, 283, 293, 293, 293, 293, 306, 306, 313, 313, 316, 316]}}, "density_of_states": {"bin_width_cm-1": 20, "percent_of_modes": [0, 3, 9, 9, 4, 8, 7, 10, 9, 6, 6, 4, 6, 5, 6, 9]}, "mean_frequency_cm-1": 167, "mean_frequency_by_element_cm-1": {"In": 107, "Sb": 99, "S": 209}, "debye_temperature_of_the_mean_frequency_K": 321, "widest_gap_cm-1": 0, "zero_point_energy_meV_per_atom": 31.1, "vibrational_free_energy_meV_per_atom": {"50 K": 30, "100 K": 26, "200 K": 5, "298 K": -26, "600 K": -166, "1000 K": -410}, "vibrational_entropy_J_per_K_mol_atoms": {"50 K": 4.8, "100 K": 13.0, "200 K": 26.2, "298 K": 35.2, "600 K": 52.0, "1000 K": 64.6}, "isochoric_heat_capacity_J_per_K_mol_atoms": {"50 K": 7.9, "100 K": 15.7, "200 K": 21.7, "298 K": 23.4, "600 K": 24.5, "1000 K": 24.8}, "isochoric_specific_heat_at_298_K_J_per_g_K": 0.353, "mean_on_site_force_constant_N_per_m": {"In": 102, "Sb": 93, "S": 93}, "rms_displacement_along_one_axis_at_298_K_Å": {"In": 0.115, "Sb": 0.123, "S": 0.112}, "rms_displacement_along_one_axis_at_0_K_Å": {"In": 0.043, "Sb": 0.044, "S": 0.056}, "rms_displacement_by_axis_at_298_K_Å": {"In": {"c": 0.117, "perpendicular to c": 0.114}, "Sb": {"c": 0.121, "perpendicular to c": 0.125}, "S": {"c": 0.117, "perpendicular to c": 0.109}}}, "ground_state": {"method": "r²SCAN", "program": "dft", "energy_above_hull_meV_per_atom": 82, "magnetic_order": "none"}, "notes_on_the_results": {"notes": ["The optical frequencies at Γ are without the shift of the longitudinal modes, which takes none above the highest.", "The zone's boundary is listed only where a wave doubles the cell. The softest mode there has 47% of its kinetic energy on In, 28% on S and 25% on Sb, and moves the atoms mostly perpendicular to c.", "The spectrum has no gap wider than 6 cm⁻¹.", "The remaining notes are on the crystal's structure and ground state.", "Without spin–orbit coupling, a narrow gap in r²SCAN of a compound of Sb, Te, Hg or Tl can be too wide as well as too narrow."]}, "run_times": {"this_property": ["r²SCAN single point, 71 runs: from 12 s (30 atoms, 72 k-points) to 97 s (60 atoms, 36 k-points) on 16 vCPUs, summing to 75 min.", "r²SCAN DFPT permittivity and Born charges with their ground state (30 atoms, 50 k-points, further k-points of its own for the field's response): 1.9 min on 16 vCPUs (AMD EPYC).", "phonopy, phonon spectrum and thermal properties from given force constants (30 atoms): 15 s on 4 vCPUs (Intel Xeon).", "phonopy, phonon density of states from given force constants (30 atoms): 4 s on 4 vCPUs (Intel Xeon).", "phonopy, phonon dispersion from given force constants (30 atoms): 3 s on 4 vCPUs (Intel Xeon).", "Together these used 20 vCPU-hours."]}}